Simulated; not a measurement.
{"formula": "Ba2NbVO6", "space_group": "I4/mmm", "property": "refractive index and optical absorption", "method": {"name": "r²SCAN+U by independent particles, moved to HSE06's gap, without excitons, local fields, phonons or spin–orbit coupling", "program": "dft", "known_error": "We have no test on magnets, and in our tests on 54 other crystals with direct gaps over 1.2 eV, it missed the refractive index measured below the gap by 3% on average."}, "notes": ["HSE06 can hold up moments and open a false gap in a compound that is really a metal, as many with one d electron or a mixed valence are.", "The onsets share the error of HSE06's gap. In our tests on seven magnetic oxides of Ti or V, HSE06's gap was 0.9 to 2.2 eV wider than the measured one.", "The remaining notes are on the crystal's structure and ground state.", "In our tests on oxides, the gap in r²SCAN with a U missed measured ones by 0.5 eV on average, and was about as often too wide as too narrow.", "r²SCAN+U can choose the wrong magnetic order, or give one to a crystal that really has none."], "caution": "Some of these results are doubtful; see the notes after them.", "structure": {"cell": {"a": 5.687, "c": 8.216}, "sites": [["Ba", "4d", 0, 0.5, 0.25], ["Nb", "2a", 0, 0, 0], ["V", "2b", 0, 0, 0.5], ["O", "4e", 0, 0, 0.2429], ["O", "8h", 0.2498, 0.2498, 0]], "relaxed_in": "r²SCAN+U (U = 1 eV on V)", "starting_structure": "a calculated one from the Materials Project"}, "values": {"refractive_index_at_long_wavelengths": 2.25, "electronic_permittivity": 5.08, "refractive_index_at_589_nm": 2.35, "refractive_index_at_589_nm_by_polarisation": {"across c": 2.36, "along c": 2.35}, "birefringence_at_long_wavelengths": 0.015, "birefringence_at_589_nm": 0.01, "abbe_number": null, "onset_of_direct_absorption_at_1_per_μm_eV": 3.64, "onset_above_band_gap_eV": 1.91, "onset_of_direct_absorption_at_10_per_μm_eV": 3.74, "direct_absorption_at_589_nm_per_μm": 0.025, "efficiency_of_an_ideal_solar_cell_0.5_μm_thick_by_direct_absorption_percent": 1.4}, "ground_state": {"method": "r²SCAN+U", "program": "dft", "energy_above_hull_meV_per_atom": 0, "magnetic_order": "antiferromagnetic"}, "notes_on_the_results": {"notes": ["Every transition is moved up by 1.17 eV, which makes the least direct gap 1.79 eV, as in HSE06. The band gap in HSE06 is 1.73 eV, and without phonons nothing is absorbed between the two.", "The transition across r²SCAN+U's least direct gap is forbidden or nearly so: its Kane energy 2|p|²/m is under 0.01 eV. The first transition at that point whose mean Kane energy is 1 eV or more lies 2.01 eV higher.", "Direct absorption that is under 1 per μm, but can still matter in a thick piece, begins at the least direct gap of 1.79 eV.", "Some polarisation reaches 1 per μm at 3.59 eV, and at 3.72 eV all of them do, a spread of 0.12 eV. By axis, it is first reached at 3.60 eV across c and 3.72 eV along c.", "Up to 9 eV, the mean ε₂, smoothed, has peaks of 9.4 at 3.9 eV and 7.2 at 6.3 eV.", "Light of 589 nm lies above the direct gap, so the index there is the real part of a complex one, which we haven't tested and which can change fast with the wavelength. The mean index rises by 0.0893 from 656 to 486 nm, for an Abbe number of 15.2, which doesn't count, since the crystal absorbs at or near those wavelengths.", "Sunlight (AM1.5G) offers 21.6 mA/cm² above the band gap of 1.73 eV, of which a film 500 nm thick on a mirror, with no reflection at its front, absorbs 1.1 by direct transitions. With only the radiative loss of a perfect absorber with that gap, a film's efficiency would be 1.4%. That is as uncertain as the absorption near the edge.", "The shift exceeds the gap that it corrects, so the strength of the absorption near the edge is uncertain. Where that absorption is strong, the index is uncertain too, even at long wavelengths. In a magnet one shift for all transitions is crude, and those within an ion's own shell, which colour many such crystals, are missing.", "The remaining notes are on the crystal's structure and ground state.", "The lowest calculated mixture of competing phases rests on the fitted energy of V, with which that metal's compounds are usually off by 0.1 eV for each of its atoms, and seldom by over 0.3. Alloys and other metal-rich compounds of V are left out in r²SCAN+U, and one of them might lower the mixture."]}, "run_times": {"this_property": ["HSE06 single point (20 atoms, 32 k-points, spin-polarised): 22 s on 16 vCPUs (AMD EPYC).", "r²SCAN+U single point with independent-particle optics, 2 runs (20 atoms, 192 k-points, spin-polarised): 84 s (1 k-point for the optics, 66 empty bands) and 53 min (99 empty bands) on 16 vCPUs (AMD EPYC).", "Together these used 15 vCPU-hours."]}}